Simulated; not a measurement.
{"formula": "BP", "space_group": "F-43m", "property": "point defect", "of": {"defect": "interstitial P"}, "method": {"name": "DD-RSH-CAM supercell at one k-point, with the atoms relaxed from where r²SCAN left them after a search in PBEsol, and corrected for its size, with r²SCAN's changes of energy in a larger supercell of 128 atoms", "program": "VASP 6.6.1, with our DFT code for the band gap and the permittivities, our DFT code for the step to the valence-band top, and pydefect 0.10.1 for the correction", "known_error": "This sort of defect wasn't checked systematically, but donors' levels deeper than 0.1 eV were 0.4 eV from measured ones on average, and anion vacancies' 0.2 eV; those tests had no larger supercell and no relaxation in the hybrid. Any check of this hybrid's levels against measurement, here or in the notes, used r²SCAN's step from the supercell's highest filled level to the valence-band top. None was repeated with the hybrid's own step, which is used here. That step is calculated in our DFT code, and is taken to be the same in VASP."}, "notes": ["The remaining notes are on the crystal's structure and ground state.", "The gap in r²SCAN is typically 20 to 30% too narrow, by our tests."], "caution": "Some of these results are doubtful; see the notes after them.", "structure": {"cell": {"a": 4.537}, "sites": [["B", "4a", 0, 0, 0], ["P", "4c", 0.25, 0.25, 0.25]], "relaxed_in": "r²SCAN", "starting_structure": "a measured one from the Crystallography Open Database"}, "values": {"host_band_gap_eV": 1.95, "stable_charges": [1, 0, -1], "transition_levels": [{"charges": "+1/0", "above_valence_band_eV": 0.58, "below_conduction_band_eV": 1.37}, {"charges": "0/-1", "above_valence_band_eV": 1.21, "below_conduction_band_eV": 0.74}]}, "ground_state": {"method": "r²SCAN", "program": "our DFT code", "energy_above_hull_meV_per_atom": 0, "magnetic_order": "none"}, "notes_on_the_results": {"notes": ["Charges from +1 to −3 were calculated, in a supercell of 54 atoms whose images lie 9.6 Å apart. There, at one mean-value k-point, away from Γ, VASP relaxed 19 defect structures with PBEsol, and then, with r²SCAN, the best at each charge that the defect held. A relaxation stops, often at its first step in the second functional, once it is predicted to gain under 4 meV more in the first or 8 meV in the second, and that gain is counted. One that runs out of steps may have up to 50 meV left. The size correction (after Kumagai and Oba) uses a static permittivity of 8.8.", "VASP then relaxed the perfect cell and five of the defect's structures in DD-RSH-CAM, on the same lattice. The perfect cell's atoms hardly moved. The valence-band top is the perfect cell's highest level, moved by DD-RSH-CAM's own step from its k-point to the true top, and the gap of 2.0 eV is DD-RSH-CAM's by our DFT code. The step from the perfect cell's highest filled level to the valence-band top is 0.37 eV, by two DD-RSH-CAM runs in our DFT code on r²SCAN's structures: the perfect supercell at its one k-point, and the crystal's own cell on a k-mesh. Having only one k-point shifts that level, usually downwards through the exact exchange, and counting the step from it cancels that error. DD-RSH-CAM's share of exact exchange falls from 100% at short range to 11% at long range, which is the inverse of the crystal's electronic permittivity, and is half way between at 0.3 Å.", "With r²SCAN, VASP also relaxed the states that are stable or nearly so in a larger supercell, of 128 atoms whose images lie 12.8 Å apart, and corrected them likewise. That changed their energies by +0.10 eV at +1, −0.33 eV at 0 and −0.62 eV at −1. DD-RSH-CAM wasn't run in that cell, and its energies at those charges are given the same changes. A still larger cell might move a level by up to as much again, either way.", "As the Fermi level rises through the gap, the defect's charge goes from +1 to 0, then −1. (+1/0) lies 0.58 eV above the valence-band top and 1.37 eV below the conduction-band bottom. (0/−1) lies 1.21 eV above the valence-band top and 0.74 eV below the conduction-band bottom.", "Counting from the valence-band top, the study from r²SCAN's energies, in HSE06's gap of 2.0 eV, has (+1/0) at 0.57 eV; (0/−1) at 1.24 eV. That puts (+1/0) 1.39 eV and (0/−1) 0.72 eV below HSE06's conduction-band bottom.", "At a charge of −1, it has 2 B at 1.84 to 1.90 Å and 1 P at 2.00 Å, and one P atom has moved 1.0 Å away from it. At a charge of 0, with one unpaired electron and 53% of the atoms' spin on two P, it has 3 B at 1.81 to 2.18 Å and 1 P at 2.03 Å, and one P atom has moved 1.1 Å away from it. At a charge of +1, it has 3 B at 1.83 to 2.18 Å and 1 P at 2.01 Å, and one P atom has moved 1.1 Å away from it.", "The defect's own relaxation in DD-RSH-CAM gained 0.01 eV at +1, 0.01 eV at 0, 0.01 eV at −1 and 0.80 eV at −3.", "No figures are given for its capture of a hole at a charge of −1, since the larger supercell changed the energies of the two charges very unequally, but the atoms' relaxation between them was calculated only in the smaller one.", "Each charge's spin was chosen in PBEsol, at a k-point that splits degenerate levels, so a higher one may be the true one. At a charge of −1 the larger supercell changed the energy by far more than is usual, so the two cells may have relaxed to different structures, and the energies and levels there are less sure. Only the nearest neighbours are listed, so longer bonds may be left out."]}, "run_times": {"this_property": ["Our DFT code, r²SCAN DFPT permittivity and Born charges with their ground state (2 atoms, 7×7×7 k-mesh, 7×7×7 k-mesh for the density and further k-points of its own for the field's response): 9 s on 4 vCPUs (AMD EPYC).", "Our DFT code, RPA@r²SCAN dielectric matrix at one q-point with its ground state (2 atoms, 16 k-points, 210 empty bands, 150 eV screening cutoff): 2 s on 4 vCPUs (AMD EPYC).", "Our DFT code, DD-RSH-CAM single point (2 atoms, 9×9×9 k-mesh): 4 s on 16 vCPUs (AMD EPYC).", "Our DFT code, DD-RSH-CAM's screened stand-in single point with band energies (2 atoms, 9×9×9 k-mesh, bands at 3 k-points): 12 s on 16 vCPUs (AMD EPYC).", "Our DFT code, r²SCAN single point (2 atoms, 7×7×7 k-mesh): 2 s on 4 vCPUs (AMD EPYC).", "Our DFT code, HSE06 single point with band energies (2 atoms, 9×9×9 k-mesh, bands at 3 k-points): 10 s on 16 vCPUs (AMD EPYC).", "Our DFT code, r²SCAN single point with band energies (2 atoms, 9×9×9 k-mesh, bands at 4 k-points): 2 s on 4 vCPUs (AMD EPYC).", "Our DFT code, r²SCAN DFPT Γ-point phonons, permittivity and Born charges with their ground state (2 atoms, 7×7×7 k-mesh, 7×7×7 k-mesh for the density and further k-points of its own for the field's response): 4 s on 4 vCPUs (AMD EPYC).", "pydefect, finite-size charge corrections, 30 runs: 2 to 3 s each on 4 vCPUs, summing to 62 s.", "Our DFT code, DD-RSH-CAM single point of the perfect supercell for the step to the valence-band top (54 atoms, 1 k-point): 5 s on 16 vCPUs (Intel Xeon).", "Our DFT code, DD-RSH-CAM single point with band edges for the step to the valence-band top (2 atoms, 1,100 k-points): 5 s on 16 vCPUs (Intel Xeon).", "Its runs, timed or not, include those on the perfect crystal, and the semilocal search for the defect's structures."]}}